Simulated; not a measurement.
{"formula": "Gd3Lu5O12", "space_group": "P1", "property": "electronic permittivity and Born charges", "method": {"name": "HSE06 perturbation theory, with the ions held, on the structure from r²SCAN, in its magnetic order", "program": "dft", "known_error": "In our tests of HSE06 on 15 magnetic insulators, beside four in which it gave no value or didn't finish, the electronic permittivity was typically 6% from the measured one, and no crystal's mean error was much over 10%, except in two compounds of Eu, whose values were 20 and 51% too high."}, "notes": ["The indices and the reflectance, at normal incidence, hold well below the gap and above the vibrations, and the polarisability is by Clausius and Mossotti's relation. A single permittivity is a mean over directions, and the single index and the reflectance follow from the mean electronic permittivity. The principal indices are listed lowest first, and the birefringence is their spread.", "Tensors have x along a and y in the plane of a and b, and a Born tensor is that of the atom at its site's listed position, with a row for each direction of the field. An element's sites are numbered in the structure's order.", "The structure's stability wasn't tested in HSE06.", "The remaining notes are on the crystal's structure and ground state.", "The gap in r²SCAN is typically 20 to 30% too narrow, by our tests.", "r²SCAN can choose the wrong magnetic order, or give one to a crystal that really has none."], "caution": "The crystal's structure or ground state is in some doubt; see the notes after the results.", "structure": {"cell": {"a": 9.098, "b": 9.115, "c": 9.116, "alpha": 109.52, "beta": 109.33, "gamma": 109.41}, "sites": [["Gd", "1a", 0, 0, 0], ["Gd", "1a", 0.0313, 0.7494, 0.2179], ["Gd", "1a", 0.2206, 0.9673, 0.6893], ["Gd", "1a", 0.2862, 0.4665, 0.2518], ["Gd", "1a", 0.5037, 0.9358, 0.4342], ["Gd", "1a", 0.7815, 0.4645, 0.7474], ["Lu", "1a", 0.0011, 0.4966, 0.5013], ["Lu", "1a", 0.2484, 0.2198, 0.4715], ["Lu", "1a", 0.2532, 0.7133, 0.9652], ["Lu", "1a", 0.4674, 0.6823, 0.7198], ["Lu", "1a", 0.5001, 0.4344, 0.9355], ["Lu", "1a", 0.5384, 0.2518, 0.2183], ["Lu", "1a", 0.716, 0.9679, 0.1826], ["Lu", "1a", 0.7508, 0.2173, 0.9698], ["Lu", "1a", 0.752, 0.7155, 0.4651], ["Lu", "1a", 0.9672, 0.1825, 0.7156], ["O", "1a", 0.0183, 0.2596, 0.995], ["O", "1a", 0.0181, 0.748, 0.9544], ["O", "1a", 0.0257, 0.4424, 0.7257], ["O", "1a", 0.2074, 0.4446, 0.4617], ["O", "1a", 0.2205, 0.2338, 0.7126], ["O", "1a", 0.2423, 0.6753, 0.1914], ["O", "1a", 0.2627, 0.7529, 0.7403], ["O", "1a", 0.2912, 0.2068, 0.237], ["O", "1a", 0.2944, 0.9968, 0.4805], ["O", "1a", 0.479, 0.9873, 0.1967], ["O", "1a", 0.4859, 0.1791, 0.9426], ["O", "1a", 0.4931, 0.6846, 0.9814], ["O", "1a", 0.5153, 0.4553, 0.696], ["O", "1a", 0.5196, 0.4908, 0.1973], ["O", "1a", 0.5303, 0.7273, 0.5177], ["O", "1a", 0.7104, 0.9461, 0.9248], ["O", "1a", 0.7131, 0.1831, 0.7032], ["O", "1a", 0.7398, 0.4769, 0.4938], ["O", "1a", 0.7667, 0.9564, 0.4331], ["O", "1a", 0.776, 0.4831, 0.0091], ["O", "1a", 0.7975, 0.2502, 0.2403], ["O", "1a", 0.9786, 0.6995, 0.4275], ["O", "1a", 0.979, 0.9849, 0.2443], ["O", "1a", 0.9814, 0.9431, 0.7308]], "relaxed_in": "r²SCAN", "starting_structure": "a guess, made by putting other elements into another crystal's structure, and relaxing or resizing it with learned potentials"}, "values": {"electronic_permittivity": 3.68, "refractive_index": 1.92, "principal_refractive_indices": [1.917, 1.917, 1.918], "birefringence": 0.001, "reflectance_below_the_gap": 0.099, "electronic_polarisability_Å3_per_formula_unit": 32.8, "electronic_permittivity_tensor": [[3.68, 0, 0], [0, 3.68, 0], [0, 0, 3.68]], "born_charges_e": [{"site": "Gd1", "mean": 3.73, "tensor": [[3.45, -0.23, -0.01], [-0.2, 3.94, -0.36], [-0.02, -0.37, 3.81]]}, {"site": "Gd2", "mean": 3.73, "tensor": [[3.48, 0.11, -0.17], [0.09, 3.55, 0.12], [-0.11, 0.08, 4.17]]}, {"site": "Gd3", "mean": 3.73, "tensor": [[3.48, 0.11, 0.17], [0.07, 4.1, 0.24], [0.15, 0.21, 3.6]]}, {"site": "Gd4", "mean": 3.72, "tensor": [[3.46, 0.1, 0.16], [0.09, 4.12, 0.22], [0.13, 0.19, 3.57]]}, {"site": "Gd5", "mean": 3.73, "tensor": [[4.0, 0.01, 0.33], [-0.01, 3.35, 0.13], [0.34, 0.14, 3.84]]}, {"site": "Gd6", "mean": 3.73, "tensor": [[3.97, 0.24, -0.18], [0.29, 3.62, -0.23], [-0.16, -0.2, 3.6]]}, {"site": "Lu1", "mean": 3.54, "tensor": [[3.8, 0.01, 0.32], [-0.03, 3.25, 0.06], [0.33, 0.08, 3.58]]}, {"site": "Lu2", "mean": 3.69, "tensor": [[2.8, -0.03, 0.01], [-0.02, 4.16, -0.04], [0.01, 0.08, 4.12]]}, {"site": "Lu3", "mean": 3.71, "tensor": [[4.01, 0.43, 0.05], [0.42, 2.95, -0.03], [-0.08, -0.04, 4.15]]}, {"site": "Lu4", "mean": 3.53, "tensor": [[3.29, 0.05, -0.2], [0.04, 3.34, 0.15], [-0.17, 0.13, 3.96]]}, {"site": "Lu5", "mean": 3.54, "tensor": [[3.3, -0.18, 0.02], [-0.13, 3.7, -0.32], [0.05, -0.36, 3.61]]}, {"site": "Lu6", "mean": 3.53, "tensor": [[3.76, -0.28, -0.17], [-0.28, 3.56, 0.13], [-0.21, 0.15, 3.28]]}, {"site": "Lu7", "mean": 3.53, "tensor": [[3.79, 0.28, -0.16], [0.28, 3.41, -0.21], [-0.14, -0.17, 3.38]]}, {"site": "Lu8", "mean": 3.71, "tensor": [[4.02, -0.16, -0.43], [-0.26, 3.86, -0.51], [-0.34, -0.54, 3.26]]}, {"site": "Lu9", "mean": 3.7, "tensor": [[3.99, -0.26, 0.35], [-0.14, 3.83, 0.57], [0.38, 0.53, 3.28]]}, {"site": "Lu10", "mean": 3.54, "tensor": [[3.78, -0.27, -0.09], [-0.26, 3.6, 0.07], [-0.16, 0.1, 3.24]]}, {"site": "O1", "mean": -2.45, "tensor": [[-2.4, 0.02, -0.28], [-0.02, -2.23, -0.11], [-0.26, 0, -2.72]]}, {"site": "O2", "mean": -2.48, "tensor": [[-2.45, 0.25, 0.12], [0.24, -2.68, -0.28], [0.08, -0.18, -2.31]]}, {"site": "O3", "mean": -2.41, "tensor": [[-2.21, 0.01, -0.04], [-0.11, -2.8, 0.05], [-0.01, 0, -2.22]]}, {"site": "O4", "mean": -2.42, "tensor": [[-2.73, 0.12, 0.3], [0.09, -2.29, -0.02], [0.18, -0.01, -2.24]]}, {"site": "O5", "mean": -2.41, "tensor": [[-2.7, -0.29, -0.07], [-0.17, -2.3, 0.02], [-0.01, 0.01, -2.22]]}, {"site": "O6", "mean": -2.49, "tensor": [[-2.46, 0.23, -0.11], [0.32, -2.64, 0.23], [-0.08, 0.16, -2.35]]}, {"site": "O7", "mean": -2.43, "tensor": [[-2.39, 0.23, -0.05], [0.34, -2.6, 0.26], [-0.04, 0.2, -2.3]]}, {"site": "O8", "mean": -2.42, "tensor": [[-2.7, -0.28, -0.04], [-0.17, -2.34, 0.02], [0.02, 0.02, -2.23]]}, {"site": "O9", "mean": -2.48, "tensor": [[-2.78, 0.11, 0.31], [0.12, -2.34, -0.02], [0.18, -0.01, -2.31]]}, {"site": "O10", "mean": -2.41, "tensor": [[-2.2, 0, -0.03], [-0.11, -2.8, 0.02], [-0.02, -0.03, -2.23]]}, {"site": "O11", "mean": -2.44, "tensor": [[-2.43, -0.02, -0.27], [-0.06, -2.13, -0.11], [-0.25, -0.02, -2.75]]}, {"site": "O12", "mean": -2.39, "tensor": [[-2.37, 0.21, 0.14], [0.23, -2.58, -0.25], [0.09, -0.14, -2.21]]}, {"site": "O13", "mean": -2.43, "tensor": [[-2.75, 0.2, -0.24], [0.1, -2.23, -0.02], [-0.2, -0.01, -2.3]]}, {"site": "O14", "mean": -2.42, "tensor": [[-2.39, -0.05, 0.23], [-0.12, -2.19, 0.06], [0.3, -0.02, -2.69]]}, {"site": "O15", "mean": -2.42, "tensor": [[-2.39, -0.22, 0.12], [-0.19, -2.51, 0.16], [0.15, 0.28, -2.36]]}, {"site": "O16", "mean": -2.41, "tensor": [[-2.36, -0.17, -0.12], [-0.21, -2.54, -0.17], [-0.22, -0.25, -2.34]]}, {"site": "O17", "mean": -2.47, "tensor": [[-2.18, -0.02, 0.02], [0.03, -2.46, -0.25], [0.1, -0.3, -2.77]]}, {"site": "O18", "mean": -2.43, "tensor": [[-2.15, 0.05, 0.01], [0.08, -2.4, 0.3], [-0.07, 0.24, -2.74]]}, {"site": "O19", "mean": -2.41, "tensor": [[-2.26, 0.02, 0.02], [0.08, -2.33, 0.27], [-0.1, 0.22, -2.63]]}, {"site": "O20", "mean": -2.46, "tensor": [[-2.41, -0.21, -0.15], [-0.23, -2.56, -0.2], [-0.25, -0.26, -2.4]]}, {"site": "O21", "mean": -2.39, "tensor": [[-2.16, -0.04, 0.02], [0.02, -2.34, -0.23], [0.11, -0.28, -2.66]]}, {"site": "O22", "mean": -2.45, "tensor": [[-2.4, -0.22, 0.13], [-0.2, -2.57, 0.23], [0.16, 0.33, -2.39]]}, {"site": "O23", "mean": -2.44, "tensor": [[-2.71, 0.19, -0.23], [0.09, -2.27, 0.04], [-0.15, 0.04, -2.34]]}, {"site": "O24", "mean": -2.47, "tensor": [[-2.43, -0.06, 0.22], [-0.11, -2.21, 0.05], [0.3, -0.01, -2.76]]}]}, "ground_state": {"method": "r²SCAN", "program": "dft", "energy_above_hull_meV_per_atom": 9, "magnetic_order": "ferrimagnetic", "kind_of_order_is_decided_in_this_method": false}, "notes_on_the_results": {"notes": ["The remaining notes are on the crystal's structure and ground state.", "The magnetic order is undecided, since the lowest states are too close to rank with confidence.", "The gap depends on the order: in r²SCAN and on the same k-points, another state, with opposed spins and no net moment, has a gap that is 0.05 eV wider."]}, "run_times": {"this_property": ["HSE06 single point (40 atoms, 8 k-points, spin-polarised): 4.1 min on 16 vCPUs (Intel Xeon).", "HSE06 DFPT permittivity and Born charges with their ground state (40 atoms, 8 k-points, further k-points of its own for the field's response, spin-polarised): 57 min on 32 vCPUs (Intel Xeon).", "Together these used 31 vCPU-hours."]}}